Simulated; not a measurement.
{"series": "added H (2/3 for each (1×1) cell), on H-ended (111) faces of the class: group IV", "what_changes": "the material, and with it the slab's cell and thickness", "about": "These values are gathered from the members' own records, and the series may have further members that aren't given here. A pair of members is compared in the methods that have both. The methods disagree on it if two put it in opposite orders, each by more than any stated margin, and it's otherwise too close to tell if one is within that margin. Signs are counted likewise. A percentage is null where the mean size is within the margin. Agreement between methods doesn't show that they're right.", "quantities": [{"quantity": "the mean energy of 1/2 H₂(g) → H(surface), in eV", "methods_and_checks": ["r²SCAN+rVV10, on the lowest structures that a search on learned potentials and DFT's relaxations found. A mean or a change counts from the starting surface. RPBE, rev-vdW-DF2 and HSE06 are single points on the r²SCAN+rVV10 structures and lattice, and of those only rev-vdW-DF2 has dispersion. The cell keeps the untreated lattice, so a modified layer can be strained. Energies have no zero-point, thermal or spin–orbit terms, and none is a barrier. Against measurements, r²SCAN+rVV10 overbound atoms on metals by a mean 12% of their bonds (28% for halogens), where RPBE erred by 5%, and its shifts of levels were off by 38%. Both missed our marks. No binding energy was checked on a semiconductor."], "members": [{"member": "Ge(111), with one H on each top Ge atom, at 4.8 per nm²", "note": "Back bonds broken in the cell: 4. Added atoms that lie beneath a neighbour: 0. Atoms other than H, N, O, S and halogens that lie over 1.2 Å from the starting places that they best match: 1 Ge (up to 5.6 Å; 1 lifted by over 1.5 Å, and at most 3.2). New bonds among the surface's own atoms: 1 Ge–Ge.", "r²SCAN+rVV10": 0.21, "RPBE": 0.27, "rev-vdW-DF2": 0.24, "HSE06": 0.21}, {"member": "Si(111), with one H on each top Si atom, at 5.2 per nm²", "note": "Back bonds broken in the cell: 4. Added atoms that lie beneath a neighbour: 0. Atoms other than H, N, O, S and halogens that lie over 1.2 Å from the starting places that they best match: 1 Si (up to 5.4 Å; 1 lifted by over 1.5 Å, and at most 3.1). New bonds among the surface's own atoms: 1 Si–Si.", "r²SCAN+rVV10": 0.09, "RPBE": 0.17, "rev-vdW-DF2": 0.11, "HSE06": 0.1}], "agreement": {"margin": 0.03, "all methods": {"on_each_member's_sign": {"agree": 2, "disagree": 0}, "on_each_pair's_order": {"agree": 1, "disagree": 0}}, "RPBE against r²SCAN+rVV10": {"on_each_member's_sign": {"agree": 2, "disagree": 0}, "on_each_pair's_order": {"agree": 1, "disagree": 0}, "mean_difference": 0.07, "mean_absolute_difference_as_percent_of_the_mean_size": 46.7, "mean_absolute_difference_in_changes_between_members_as_percent_of_their_mean_size": 16.7}, "rev-vdW-DF2 against r²SCAN+rVV10": {"on_each_member's_sign": {"agree": 2, "disagree": 0}, "on_each_pair's_order": {"agree": 1, "disagree": 0}, "mean_difference": 0.025, "mean_absolute_difference_as_percent_of_the_mean_size": 16.7, "mean_absolute_difference_in_changes_between_members_as_percent_of_their_mean_size": 8.3}, "HSE06 against r²SCAN+rVV10": {"on_each_member's_sign": {"agree": 2, "disagree": 0}, "on_each_pair's_order": {"agree": 1, "disagree": 0}, "mean_difference": 0.005, "mean_absolute_difference_as_percent_of_the_mean_size": 3.3, "mean_absolute_difference_in_changes_between_members_as_percent_of_their_mean_size": 8.3}}}, {"quantity": "the rise of the vacuum level over the slab's inside, in eV", "methods_and_checks": ["r²SCAN+rVV10, on the lowest structures that a search on learned potentials and DFT's relaxations found. A mean or a change counts from the starting surface. RPBE, rev-vdW-DF2 and HSE06 are single points on the r²SCAN+rVV10 structures and lattice, and of those only rev-vdW-DF2 has dispersion. The cell keeps the untreated lattice, so a modified layer can be strained. Energies have no zero-point, thermal or spin–orbit terms, and none is a barrier. Against measurements, r²SCAN+rVV10 overbound atoms on metals by a mean 12% of their bonds (28% for halogens), where RPBE erred by 5%, and its shifts of levels were off by 38%. Both missed our marks. No binding energy was checked on a semiconductor. A rebuilt layer's shift of levels depends on the structure that its search ended in, which all the methods share. In 76 such layers a second search moved it by a mean 22% (0.24 eV) in r²SCAN+rVV10, and by up to 2 eV, with a change of sign. It moved 78 plain overlayers' shifts by a mean 4%, and seven of those by 0.05 to 0.5 eV."], "members": [{"member": "Ge(111), with one H on each top Ge atom, at 4.8 per nm²", "r²SCAN+rVV10": 0.05, "RPBE": 0.05, "rev-vdW-DF2": 0.04, "HSE06": 0.06}, {"member": "Si(111), with one H on each top Si atom, at 5.2 per nm²", "r²SCAN+rVV10": 0.08, "RPBE": 0.08, "rev-vdW-DF2": 0.07, "HSE06": 0.09}], "agreement": {"margin": 0.03, "all methods": {"on_each_member's_sign": {"agree": 2, "disagree": 0}, "on_each_pair's_order": {"agree": 0, "disagree": 0, "too_close_to_tell": 1}}, "RPBE against r²SCAN+rVV10": {"on_each_member's_sign": {"agree": 2, "disagree": 0}, "on_each_pair's_order": {"agree": 0, "disagree": 0, "too_close_to_tell": 1}, "mean_difference": 0.0, "mean_absolute_difference_as_percent_of_the_mean_size": 0.0, "mean_absolute_difference_in_changes_between_members_as_percent_of_their_mean_size": null}, "rev-vdW-DF2 against r²SCAN+rVV10": {"on_each_member's_sign": {"agree": 2, "disagree": 0}, "on_each_pair's_order": {"agree": 0, "disagree": 0, "too_close_to_tell": 1}, "mean_difference": -0.01, "mean_absolute_difference_as_percent_of_the_mean_size": 15.4, "mean_absolute_difference_in_changes_between_members_as_percent_of_their_mean_size": null}, "HSE06 against r²SCAN+rVV10": {"on_each_member's_sign": {"agree": 2, "disagree": 0}, "on_each_pair's_order": {"agree": 0, "disagree": 0, "too_close_to_tell": 1}, "mean_difference": 0.01, "mean_absolute_difference_as_percent_of_the_mean_size": 15.4, "mean_absolute_difference_in_changes_between_members_as_percent_of_their_mean_size": null}}}]}